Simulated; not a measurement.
{"material": "amorphous Ge₃₉Te₆₁", "family": "selector and phase-change alloys", "design": {"base": "Ge", "second": "Te", "second_percent": 61, "third": null, "third_percent": 0, "fourth": null, "fourth_percent": 0}, "nominal_atomic_percent": {"Ge": 39.0, "Te": 61.0}, "method": "One cell of this glass, which learned potentials quenched from the melt and DFT then relaxed. One cell's values scatter about the glass's. The melts were cooled under a load, which was chosen to bring six trial glasses near their measured densities. So fast a quench leaves more disorder than a real glass has, and the composition may really crystallise or unmix. VASP then calculated the cells in r²SCAN+rVV10 at one k-point, without spin. A cell counts as relaxed if no force is over 0.15 eV/Å. A learned potential proposes how the ions follow a strain or a field, and directions in which it slides are pinned. That can leave one cell's modulus a fifth too high. The moduli are Voigt's averages, an upper bound. Neighbours are counted within 0.4 Å of the sum of their covalent radii but not across four-membered rings, and their means are over the atoms. The mean bond length averages each kind of bond's median. The formation energy is from the elements' crystals and molecules, whose runs had their own cutoff and k-meshes, with no correction. The electrons' responses are plain r²SCAN's. The spectrum is of independent electrons on a finer mesh, with the empty bands raised by HSE06's shift. Tauc's line is fitted where α is 100,000 to 400,000 per cm. The index is at 1550 nm, from that spectrum alone. The index leaves out the defects' absorption, below the Tauc gap or under 0.25 eV in r²SCAN. A nearly gapless cell's index can be a fifth from the others'.", "check_against_measurements": {"summary": "Against measurements on chalcogenide films and glasses, this method's mean error, and its root-mean-square error in a change, were: density 3% low and 4% (32 cases, and 1 with no value); Young's modulus 14% low and 20% (32 cases); index 7% high and 11% (18 cases); dielectric constant κ 4% high and 24% (8 cases, and 2 with no value); Tauc gap 22% low and 29% (27 cases). Over amorphous materials of all sorts, they were 1% high and 2% for 50 bond lengths, and 1% high and 13% for 53 coordination numbers. Between like materials the Tauc gap did no better than predicting no change. There were too few cases to judge dielectric constant κ. No formation energy or thermal conductivity was compared.", "properties": {"density": {"bar": "met", "least_change_taken_as_resolved": "10%"}, "Young's modulus": {"bar": "missed, with an error in a change of 20%, against a bar of 13% and 44% for predicting no change", "least_change_taken_as_resolved": "22%"}, "refractive index": {"bar": "missed, with an error in a change of 11%, against a bar of 3.5% and 22% for predicting no change", "least_change_taken_as_resolved": "13%"}, "mean bond length": {"bar": "missed, with an error in a change of 2.7% among films, against a bar of 2% and 22% for predicting no change", "least_change_taken_as_resolved": "4%"}, "mean coordination number": {"bar": "missed, with an error in a change of 13% (15% among films), against a bar of 10% and 69% for predicting no change", "least_change_taken_as_resolved": "17%"}}, "failed": {"Tauc gap, between like materials": "an error in a change of 29%, against a bar of 9% and 24% for predicting no change"}}, "doubts": ["Its gap in r²SCAN is under 0.25 eV on the spectrum's finer mesh, and defect levels often inflate such a cell's ε∞, which here is 16.7."], "atoms_in_the_cell": {"Ge": 39, "Te": 61}, "density_g_per_cm3": 5.46, "youngs_modulus_gpa": 26.111, "mean_coordination": 2.8, "mean_bond_length_angstrom": 2.69, "formation_energy_ev_per_atom": 0.058, "static_dielectric_constant": 29.98, "refractive_index": 4.567, "tauc_gap_ev": 0.542, "bulk_modulus_gpa": 19.425, "shear_modulus_gpa": 10.232, "electronic_dielectric_constant": 16.695, "hse06_gap_between_levels_at_gamma_ev": 0.637, "failures": [], "structure_from_the_learned_potential": {"cubic_cell_side_angstrom": 14.726, "positions_angstrom": {"Ge": [[6.85, 14.698, 11.852], [10.431, 8.908, 13.81], [8.998, 0.985, 0.662], [1.114, 7.89, 12.327], [9.043, 8.218, 4.788], [3.793, 14.164, 1.56], [3.42, 3.101, 9.208], [1.143, 1.819, 14.343], [11.664, 13.564, 7.634], [2.795, 4.968, 5.589], [0.311, 5.706, 8.527], [4.399, 8.655, 14.009], [1.638, 4.312, 14.391], [1.091, 9.687, 7.98], [9.14, 4.696, 10.144], [5.734, 11.212, 11.155], [7.447, 6.505, 13.042], [14.115, 9.644, 0.898], [4.588, 11.201, 3.06], [9.558, 12.038, 10.423], [10.634, 11.005, 3.174], [0.712, 13.709, 5.75], [6.576, 14.103, 8.383], [1.655, 8.365, 5.981], [3.563, 0.632, 5.919], [2.144, 2.593, 3.077], [7.577, 9.589, 1.493], [11.21, 0.734, 4.527], [12.236, 13.183, 0.972], [11.737, 3.254, 2.129], [10.914, 7.716, 1.417], [1.957, 10.192, 11.509], [14.661, 11.433, 6.533], [8.548, 3.131, 3.591], [12.917, 11.612, 12.503], [12.713, 3.373, 11.701], [6.47, 4.904, 7.002], [3.72, 4.964, 12.995], [8.061, 9.016, 9.587]], "Te": [[8.429, 7.06, 2.149], [10.066, 6.118, 13.302], [8.141, 1.233, 10.012], [11.586, 0.602, 14.273], [0.569, 10.066, 4.352], [2.286, 12.395, 2.76], [6.54, 1.029, 14.227], [4.783, 13.744, 10.45], [13.389, 0.487, 6.562], [7.028, 6.184, 10.481], [2.299, 5.007, 2.101], [14.276, 8.156, 9.379], [12.396, 12.909, 3.635], [9.599, 14.548, 6.452], [6.401, 4.356, 4.344], [5.794, 13.589, 5.874], [5.163, 2.058, 7.58], [3.098, 0.162, 13.856], [5.749, 5.311, 14.677], [9.565, 7.875, 7.662], [9.164, 3.651, 1.069], [1.708, 8.292, 0.288], [5.047, 8.825, 2.066], [12.054, 2.383, 9.203], [3.358, 10.026, 9.237], [14.489, 12.299, 14.693], [4.552, 1.548, 2.91], [3.656, 7.118, 11.524], [7.192, 9.06, 13.329], [8.324, 0.522, 3.24], [8.87, 3.818, 7.712], [0.163, 11.912, 10.729], [1.147, 1.825, 9.304], [11.535, 13.782, 10.262], [2.182, 14.135, 7.993], [10.218, 11.529, 0.631], [11.834, 8.762, 3.713], [0.485, 4.376, 11.043], [3.243, 5.536, 8.24], [12.078, 11.089, 6.903], [8.119, 11.724, 8.32], [3.822, 11.209, 13.189], [4.643, 3.034, 11.502], [11.375, 6.051, 10.535], [7.98, 12.42, 12.53], [12.398, 4.861, 8.041], [6.047, 12.799, 1.564], [13.908, 5.2, 13.944], [10.5, 9.668, 10.792], [13.091, 8.953, 13.191], [14.086, 0.952, 12.611], [4.882, 10.835, 5.67], [0.208, 1.262, 1.982], [0.343, 6.153, 5.619], [4.051, 7.853, 5.216], [9.231, 2.894, 12.051], [1.37, 2.581, 5.558], [6.915, 7.706, 6.711], [12.782, 5.758, 1.835], [8.334, 10.84, 4.358], [10.796, 3.856, 4.669]]}}, "structure_relaxed_by_dft": {"cubic_cell_side_angstrom": 14.78, "positions_angstrom": {"Ge": [[6.783, 0.02, 11.928], [10.559, 8.934, 13.698], [8.968, 0.924, 0.673], [1.167, 7.872, 12.493], [9.117, 8.088, 4.724], [3.919, 14.231, 1.579], [3.354, 2.966, 9.276], [1.171, 1.765, 14.465], [11.606, 13.625, 7.654], [2.711, 4.982, 5.579], [0.215, 5.724, 8.625], [4.459, 8.646, 14.16], [1.713, 4.249, 14.513], [1.157, 9.751, 8.054], [9.087, 4.736, 10.099], [5.692, 11.332, 11.179], [7.453, 6.546, 13.016], [14.069, 9.603, 0.852], [4.72, 11.269, 3.145], [9.53, 12.259, 10.501], [10.768, 10.948, 3.222], [0.631, 13.729, 5.796], [6.417, 14.367, 8.404], [1.697, 8.491, 5.992], [3.442, 0.474, 5.824], [2.13, 2.632, 3.104], [7.76, 9.598, 1.342], [11.399, 0.758, 4.527], [12.374, 13.105, 0.925], [11.836, 3.16, 2.107], [11.155, 7.668, 1.329], [1.997, 10.192, 11.607], [14.667, 11.491, 6.679], [8.635, 3.231, 3.594], [13.015, 11.694, 12.485], [12.542, 3.45, 11.749], [6.429, 5.074, 7.064], [3.72, 4.957, 13.053], [8.224, 9.224, 9.541]], "Te": [[8.585, 7.04, 1.937], [10.1, 6.091, 13.265], [8.154, 1.226, 10.085], [11.744, 0.55, 14.354], [0.509, 10.179, 4.43], [2.431, 12.492, 2.818], [6.493, 1.158, 14.265], [4.686, 13.86, 10.542], [13.37, 0.51, 6.627], [7.012, 6.273, 10.461], [2.319, 5.065, 2.142], [14.337, 8.174, 9.406], [12.516, 12.912, 3.575], [9.618, 14.489, 6.24], [6.529, 4.544, 4.39], [5.768, 13.613, 5.895], [5.005, 2.025, 7.48], [2.946, 14.712, 13.956], [5.775, 5.356, 14.697], [9.685, 7.952, 7.654], [9.25, 3.64, 1.033], [1.672, 8.389, 0.427], [5.255, 8.896, 2.114], [11.992, 2.342, 9.273], [3.443, 9.987, 9.348], [14.627, 12.197, 14.736], [4.569, 1.651, 2.865], [3.636, 7.087, 11.568], [7.166, 9.105, 13.339], [8.203, 0.655, 3.269], [8.822, 3.974, 7.629], [0.263, 11.974, 10.749], [1.08, 1.687, 9.396], [11.568, 13.954, 10.286], [2.17, 14.1, 8.009], [10.29, 11.506, 0.653], [11.85, 8.611, 3.787], [0.36, 4.269, 11.01], [2.995, 5.414, 8.286], [12.09, 11.136, 7.03], [8.14, 11.89, 8.364], [3.894, 11.224, 13.287], [4.645, 3.017, 11.546], [11.389, 6.0, 10.553], [7.952, 12.546, 12.621], [12.456, 4.767, 7.958], [6.172, 12.87, 1.603], [14.047, 5.195, 14.002], [10.625, 9.943, 10.89], [13.172, 9.017, 13.084], [14.115, 0.97, 12.731], [4.888, 10.806, 5.767], [0.153, 1.32, 2.05], [0.332, 6.311, 5.685], [4.11, 7.897, 5.33], [9.144, 3.028, 12.099], [1.297, 2.667, 5.564], [6.985, 7.784, 6.926], [13.02, 5.648, 1.843], [8.471, 10.749, 4.398], [10.968, 3.876, 4.625]]}}, "run_times": ["melt and quench on a learned NEP in LAMMPS, and an anneal on PET-MAD-S 1.6, 6 runs (100 atoms): 692 to 911 s each on 4 vCPUs (Intel Xeon).", "r²SCAN+rVV10 relaxation in VASP, 6 runs (100 atoms): 716 to 2,021 s each on 16 vCPUs (AMD EPYC, Intel Xeon).", "r²SCAN response to a field in VASP, 3 runs (100 atoms): 1,626 to 4,010 s each on 16 vCPUs (AMD EPYC, Intel Xeon).", "r²SCAN+rVV10 force constants in VASP, 3 runs (100 atoms): 577 to 1,192 s each on 16 vCPUs (AMD EPYC, Intel Xeon).", "r²SCAN+rVV10 elastic constants in VASP, 6 runs (100 atoms): 863 to 1,800 s each on 16 vCPUs (AMD EPYC, Intel Xeon).", "HSE06 levels in VASP, 4 runs (100 atoms): 159 to 262 s each on 16 vCPUs (AMD EPYC).", "r²SCAN optical spectrum in VASP, 4 runs (100 atoms): 444 to 688 s each on 16 vCPUs (AMD EPYC, Intel Xeon).", "r²SCAN response to a field in VASP, with no result: 112 s on 16 vCPUs (AMD EPYC)."]}